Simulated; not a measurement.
{"formula": "ZrS2Cl2", "space_group": "C2/m", "property": "orbital make-up of the electronic states", "method": {"name": "r²SCAN+rVV10, with Löwdin's projections of the states", "program": "our DFT code", "known_error": "In our tests on 61 crystals, our DFT code and VASP agreed within 0.05 eV on a centre and 1 point on a share nine times in ten, but another choice of orbitals often changes a share by 10 to 60% of itself, and typically moves a centre by 0.1 eV, or by 0.3 for an early metal's d and 0.7 for a metal's p."}, "notes": ["Our DFT code projects the states on free atoms' orbitals, made orthogonal by Löwdin's method, and our own script averages over energy, so counts and shares are approximate.", "A shell's centre is the mean energy of the middle 80% of its filled states, over all its element's atoms, and its marks are the means around their 10% and 90% points. Its count includes its share of the bonds, so a formally empty shell has one too.", "Energies are from the valence-band top, and states are counted down to −17 eV. A shell may have gaps between its marks, so its centre is a mean and needn't be a level. Weight in a distant band can pull a mark far out, and the centre too.", "The shares of the highest filled and the lowest empty state are means over any states that are degenerate with them. Those within 0.3 eV can differ, since a flatter band nearby can outweigh that state.", "The rest of the states lies in shells that aren't named, such as most elements' outer s, or in no orbital, as between the atoms. Most metals' empty p shells aren't projected on, so their neighbours' counts and shares take in part of that weight.", "The remaining notes are on the crystal's structure and ground state.", "The gap in r²SCAN+rVV10 is typically 20 to 30% too narrow, by our tests."], "structure": {"cell": {"a": 6.387, "b": 11.893, "c": 6.611, "beta": 111.53}, "sites": [["Zr", "4g", 0, 0.1439, 0], ["S", "4i", 0.1453, 0, 0.3236], ["S", "4i", 0.3296, 0, 0.125], ["Cl", "8j", 0.2734, 0.2883, 0.242]], "relaxed_in": "r²SCAN+rVV10", "starting_structure": "a calculated one from the Alexandria database"}, "values": {"filled_shells": {"Zr 4d": {"electrons_per_atom": 2.6, "centre_eV": null, "lower_mark_eV": null, "upper_mark_eV": -0.8}, "S 3p": {"electrons_per_atom": 4.2, "centre_eV": -3.13, "lower_mark_eV": null, "upper_mark_eV": -0.6}, "Cl 3p": {"electrons_per_atom": 5.4, "centre_eV": -3.23, "lower_mark_eV": -4.8, "upper_mark_eV": -1.9}}, "shares_within_0.3_eV_of_the_valence_band_top_percent": {"S 3p": 76, "Zr 4d": 18, "Cl 3p": 5, "the rest": 2}, "shares_within_0.3_eV_of_the_conduction_band_bottom_percent": {"Zr 4d": 75, "S 3p": 12, "Cl 3p": 8, "the rest": 5}, "shares_of_the_highest_filled_state_percent": {"S 3p": 76, "Zr 4d": 16, "Cl 3p": 6, "the rest": 2}, "shares_of_the_lowest_empty_state_percent": {"Zr 4d": 70, "S 3p": 16, "Cl 3p": 8, "the rest": 7}}, "ground_state": {"method": "r²SCAN+rVV10", "program": "our DFT code", "energy_above_hull_meV_per_atom": 0, "magnetic_order": "none"}, "notes_on_the_results": {"notes": ["Part of Zr 4d lies far down, among the s bands, which pull its lower mark down to −12.0 eV, and can pull its centre too, which comes out at −3.77 eV, so neither is given as a value.", "Part of S 3p lies far down, among the s bands, which pull its lower mark down to −6.4 eV, so that isn't given as a value."]}, "run_times": {"this_property": ["Our DFT code, r²SCAN+rVV10 single point with density of states (10 atoms, 100 k-points, 1,089-point k-mesh for the density of states): 19 s on 16 vCPUs (AMD EPYC)."]}}